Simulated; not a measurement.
{"material": "amorphous SiO₂/largely crystalline HfO₂ with an oxide layer of 50% V and 50% Y, at 3.6×10¹⁴ cations/cm²", "family": "thinner and thicker dipole layers between amorphous silica and largely crystalline hafnia", "design": {"dopant": "V", "codopant": "Y", "share": 50, "cations": 4}, "added_cations_1e14_per_cm2": {"V": 1.81, "Y": 1.81}, "method": "Learned potentials made this structure. NEP89 quenched the two films, and PET-MAD relaxed them, and then, with every mass set to 25 u, melted the middle of the stack at 5000 K, held it at 3200 K for 4.5 ps, cooled it to 1400 K in 9 ps and then to 100 K, and relaxed it. r²SCAN at 500 eV (PAW, Γ point, dipole correction) then relaxed it for up to 12 steps, towards 0.12 eV/Å. Atoms tagged 0 stayed where the potentials put them, and those tagged 2 moved as one body. The undoped stacks' and crystalline oxides' values were calculated beforehand in the DFT code, with the same PAW files. A threshold shift is the vacuum step of a blank, which is the same stack with a layer of HfO₂, less this stack's. The blank's layer has as many cations as this one. What HSE06 adds to the blank is taken from a blank with eight. No cell was tested for whether bonds still join the silica to the hafnia.", "check_against_measurements": "At this dose the method failed its check. With La, Al and Y, mean shifts from the blank were 0.165 V off, where predicting no shift gives 0.166, though the three came out in the measured order. From the stack with no layer, which wasn't the check's zero, they were 0.05 V off. The measured values were interpolated or scaled from other doses, and the other elements and quantities are unchecked at this one. No measured shift was compared for V. Measured with Y alone, in other stacks: −0.14 V for 0.1 nm of its oxide, and −0.22 V for 0.7 nm (Zheng et al., IEEE Transactions on Electron Devices, 2022).", "limits": "There is no silicon channel, gate metal or fixed charge, and the layer was put at the interface by hand. The potentials have no explicit long-range electrostatics. PET-MAD's energies favour large dipoles more than r²SCAN's do, so it probably exaggerates differences between layers. The slab's free faces can set its gap. The melt's height is fixed by an assumed volume for each oxide, which the added thickness mostly repeats.", "note": "This is one small glass. Its step scatters from glass to glass by 0.6 to 1.2 V, depending on the layer, so only the mean of many is a prediction. A state's shares are as the DFT code divides it among the atoms, and another division would give other shares.", "zero_of_the_shifts": "The blank only adds HfO₂ to HfO₂, which should shift nothing, yet its vacuum step lies 0.21 ± 0.05 V from that of the stack with no layer, for an unknown cause. So the zero of these shifts is unsure by about that much, and those from the blank were mostly more negative than the measured ones. This layer's mean shift is negative from the blank and positive from the stack with no layer, so the calculation doesn't show which way it moves a threshold.", "threshold_shift_of_all_cells_V": {"mean": -0.202, "standard_error": 0.075, "cells": 128, "mean_from_the_stack_with_no_layer": 0.011}, "r2SCAN": {"vacuum_step_hafnia_less_silica_eV": -1.052, "slab_gap_eV": 2.058, "highest_filled_state_shares": {"O": 0.96, "Si": 0.0, "Hf": 0.04, "Y": 0.0, "V": 0.0}, "lowest_empty_state_shares": {"O": 0.25, "Si": 0.01, "Hf": 0.02, "Y": 0.0, "V": 0.71}, "threshold_shift_V": -0.83, "largest_force_left_eV_per_angstrom": 0.116, "dopants": {"V": {"effective_coordination_number": 4.32, "oxygen_bond_angstrom": 1.774, "share_of_its_oxygens_on_Si": 0.1, "share_of_its_oxygens_on_Hf": 0.8}, "Y": {"effective_coordination_number": 6.17, "oxygen_bond_angstrom": 2.314, "share_of_its_oxygens_on_Si": 0.0, "share_of_its_oxygens_on_Hf": 0.93}}, "Si_O_Si_bridges": 44, "oxygens_on_one_Si": 8, "O_O_bonds": 0}, "structure_from_the_learned_potentials": {"cell_angstrom": [10.5, 10.5, 28.0], "elements": "O O Si O O O O Si O O O Si O O O Si O Si Si O O O O O O O Si O Si Si O O O Si O O Si O Si O Si O O O O Si O O Si O Si O O O O Si O O Si O O Si Si O O Si Si O Si Si O O O Hf O Hf O Hf Hf Hf Hf Hf O O O O O Hf O O O O O O O Hf O Hf O Hf O Hf O O Hf O Hf O Hf O O O Hf O O O O Hf O O O O O Hf O Hf Hf O O O Hf O Hf O O O O Hf O Hf O O O O O Y O O O O O O V O Y V", "tags": "011101100111100111110100110110010101000001100110000011000111101100001101111222121222221211121211222122211122121111222122121211211211111122222121111111111111", "positions_angstrom": [[8.967, 6.445, 8.198], [9.381, 3.193, 12.097], [8.319, 7.112, 13.416], [4.873, 6.745, 9.829], [9.405, 0.626, 8.084], [4.797, 5.229, 14.739], [9.282, 5.024, 10.321], [9.169, 3.607, 6.33], [5.308, 5.463, 5.371], [1.348, 8.426, 14.913], [0.584, 1.62, 13.206], [5.433, 6.486, 14.043], [3.595, 8.222, 11.709], [7.286, 8.563, 7.962], [1.901, 3.538, 7.611], [9.86, 1.603, 12.105], [8.103, 10.202, 10.416], [2.074, 4.357, 8.991], [9.458, 10.421, 9.556], [2.672, 9.55, 9.676], [4.008, 9.13, 7.451], [3.693, 4.624, 9.029], [6.119, 5.39, 7.803], [0.86, 5.498, 8.872], [3.855, 0.424, 11.494], [4.812, 7.815, 14.765], [3.455, 10.267, 8.447], [6.999, 4.159, 11.22], [2.891, 9.61, 11.286], [6.698, 5.622, 6.252], [3.082, 10.198, 5.289], [10.232, 0.941, 10.62], [2.336, 0.606, 7.623], [7.335, 8.955, 11.089], [7.866, 4.524, 5.904], [4.429, 3.512, 11.622], [9.377, 0.523, 6.458], [7.292, 7.122, 5.896], [1.704, 3.716, 6.009], [3.676, 7.601, 5.156], [1.979, 0.696, 6.028], [1.606, 9.787, 12.211], [5.407, 6.524, 12.432], [3.804, 6.419, 7.335], [4.608, 0.813, 8.969], [2.93, 4.116, 11.685], [6.147, 1.717, 10.853], [8.884, 2.026, 6.005], [8.414, 7.812, 8.873], [9.402, 3.874, 7.915], [4.685, 5.792, 8.526], [0.396, 0.261, 5.88], [1.946, 3.618, 10.453], [0.536, 5.399, 14.826], [2.661, 4.949, 5.446], [9.754, 5.168, 8.819], [0.123, 4.007, 5.647], [8.56, 5.698, 12.698], [5.956, 3.042, 11.767], [3.055, 5.729, 11.518], [7.63, 7.58, 10.261], [7.172, 8.71, 6.328], [8.533, 4.485, 11.607], [5.834, 9.534, 10.874], [8.358, 9.813, 5.959], [4.127, 9.036, 5.834], [3.829, 6.07, 5.753], [2.122, 2.226, 5.452], [4.23, 6.809, 11.324], [5.165, 0.505, 10.52], [5.762, 9.239, 5.662], [9.719, 8.822, 9.15], [7.235, 9.438, 19.17], [6.73, 2.967, 17.587], [2.884, 3.577, 16.039], [3.773, 9.362, 21.31], [0.272, 5.48, 22.79], [2.021, 1.525, 22.413], [3.247, 8.423, 16.046], [7.269, 4.118, 21.32], [5.953, 6.03, 18.774], [2.022, 6.777, 22.418], [9.012, 5.528, 20.838], [7.274, 7.926, 22.844], [9.009, 0.277, 20.827], [0.271, 7.923, 22.84], [10.107, 6.929, 17.047], [0.271, 4.114, 21.315], [6.158, 2.122, 15.841], [8.224, 1.537, 18.01], [8.656, 0.84, 12.846], [5.524, 8.247, 21.029], [0.404, 3.442, 16.55], [2.02, 5.527, 20.834], [3.694, 9.623, 19.239], [1.543, 10.308, 14.103], [7.269, 2.673, 22.842], [7.271, 9.364, 21.31], [9.018, 3.001, 21.026], [6.481, 8.843, 15.586], [9.02, 8.247, 21.026], [0.27, 9.363, 21.311], [7.266, 0.231, 22.784], [2.167, 9.651, 17.058], [7.458, 1.449, 14.331], [8.159, 9.081, 16.587], [9.017, 1.527, 22.412], [5.52, 3.001, 21.028], [1.269, 3.192, 14.657], [5.523, 5.53, 20.836], [5.392, 1.676, 18.299], [0.353, 1.46, 18.084], [8.861, 8.593, 18.324], [6.548, 10.241, 14.339], [3.773, 0.228, 22.783], [2.023, 2.998, 21.023], [0.272, 2.671, 22.835], [1.766, 0.045, 18.703], [5.518, 0.278, 20.824], [3.772, 7.922, 22.84], [4.71, 7.068, 17.544], [2.022, 8.248, 21.026], [0.116, 9.301, 19.096], [5.523, 6.777, 22.423], [3.401, 10.038, 14.669], [1.828, 3.295, 18.021], [5.519, 1.524, 22.413], [3.372, 4.527, 18.473], [8.538, 3.708, 16.919], [0.263, 0.23, 22.783], [5.468, 10.333, 18.76], [0.392, 4.12, 19.193], [3.875, 5.274, 16.588], [9.543, 7.495, 14.384], [2.354, 6.606, 16.237], [2.892, 1.61, 18.076], [7.268, 5.481, 22.8], [9.02, 6.778, 22.422], [3.768, 2.67, 22.842], [3.771, 4.114, 21.317], [2.018, 0.275, 20.83], [1.902, 1.43, 15.272], [3.771, 5.48, 22.792], [9.244, 1.439, 15.529], [7.844, 8.419, 12.559], [3.98, 1.315, 16.093], [7.733, 6.891, 18.532], [6.392, 2.697, 13.264], [7.026, 6.91, 14.475], [7.216, 4.32, 19.206], [5.778, 4.753, 17.242], [5.092, 9.727, 16.774], [9.528, 2.113, 17.069], [2.296, 3.806, 13.117], [9.24, 5.167, 18.396], [0.396, 6.908, 15.467]]}, "structure_after_r2SCAN": {"cell_angstrom": [10.5, 10.5, 28.0], "elements": "O O Si O O O O Si O O O Si O O O Si O Si Si O O O O O O O Si O Si Si O O O Si O O Si O Si O Si O O O O Si O O Si O Si O O O O Si O O Si O O Si Si O O Si Si O Si Si O O O Hf O Hf O Hf Hf Hf Hf Hf O O O O O Hf O O O O O O O Hf O Hf O Hf O Hf O O Hf O Hf O Hf O O O Hf O O O O Hf O O O O O Hf O Hf Hf O O O Hf O Hf O O O O Hf O Hf O O O O O Y O O O O O O V O Y V", "tags": "011101100111100111110100110110010101000001100110000011000111101100001101111222121222221211121211222122211122121111222122121211211211111122222121111111111111", "positions_angstrom": [[8.967, 6.445, 8.198], [9.148, 3.211, 12.053], [8.013, 7.077, 13.394], [4.779, 6.75, 9.837], [9.405, 0.626, 8.084], [4.423, 5.184, 14.709], [9.235, 5.036, 10.313], [9.169, 3.607, 6.33], [5.308, 5.463, 5.371], [0.992, 8.359, 14.846], [0.248, 1.569, 13.177], [5.126, 6.411, 14.024], [3.45, 8.204, 11.704], [7.286, 8.563, 7.962], [1.901, 3.538, 7.611], [9.55, 1.612, 12.068], [7.97, 10.166, 10.34], [2.07, 4.35, 8.987], [9.361, 10.417, 9.546], [2.648, 9.548, 9.652], [4.008, 9.13, 7.451], [3.69, 4.614, 9.023], [6.119, 5.39, 7.803], [0.86, 5.498, 8.872], [3.747, 0.415, 11.503], [4.459, 7.752, 14.681], [3.455, 10.267, 8.447], [6.834, 4.192, 11.026], [2.782, 9.608, 11.269], [6.698, 5.622, 6.252], [3.082, 10.198, 5.289], [10.042, 0.961, 10.626], [2.336, 0.606, 7.623], [7.196, 8.933, 11.043], [7.866, 4.524, 5.904], [4.267, 3.547, 11.677], [9.377, 0.523, 6.458], [7.292, 7.122, 5.896], [1.704, 3.716, 6.009], [3.676, 7.601, 5.156], [1.979, 0.696, 6.028], [1.449, 9.795, 12.124], [5.19, 6.428, 12.416], [3.804, 6.419, 7.335], [4.608, 0.813, 8.969], [2.746, 4.103, 11.702], [6.009, 1.726, 10.973], [8.884, 2.026, 6.005], [8.414, 7.812, 8.873], [9.402, 3.874, 7.915], [4.685, 5.792, 8.526], [0.396, 0.261, 5.88], [1.88, 3.566, 10.408], [0.118, 5.298, 14.774], [2.661, 4.949, 5.446], [9.754, 5.168, 8.819], [0.123, 4.007, 5.647], [8.285, 5.691, 12.643], [5.814, 3.143, 11.74], [2.848, 5.719, 11.472], [7.589, 7.567, 10.239], [7.172, 8.71, 6.328], [8.344, 4.517, 11.519], [5.706, 9.522, 10.832], [8.358, 9.813, 5.959], [4.127, 9.036, 5.834], [3.829, 6.07, 5.753], [2.122, 2.226, 5.452], [4.051, 6.782, 11.296], [5.068, 0.514, 10.548], [5.762, 9.239, 5.662], [9.697, 8.827, 9.183], [6.7, 9.292, 19.086], [6.251, 2.828, 17.495], [2.454, 3.472, 15.99], [3.223, 9.191, 21.227], [-0.279, 5.31, 22.707], [1.47, 1.355, 22.33], [2.873, 8.332, 15.968], [6.718, 3.947, 21.237], [5.438, 5.89, 18.705], [1.471, 6.607, 22.335], [8.461, 5.358, 20.755], [6.723, 7.755, 22.762], [8.458, 0.107, 20.744], [-0.28, 7.753, 22.758], [9.683, 6.81, 16.979], [-0.28, 3.944, 21.232], [5.691, 2.048, 15.723], [7.732, 1.398, 17.879], [8.301, 0.87, 12.752], [4.973, 8.077, 20.946], [-0.04, 3.323, 16.449], [1.47, 5.356, 20.752], [3.169, 9.464, 19.158], [1.209, 10.226, 14.029], [6.718, 2.502, 22.76], [6.72, 9.193, 21.227], [8.467, 2.831, 20.943], [6.091, 8.872, 15.404], [8.47, 8.077, 20.943], [-0.281, 9.192, 21.228], [6.715, 0.06, 22.701], [1.832, 9.631, 16.951], [7.097, 1.482, 14.247], [7.721, 9.033, 16.492], [8.466, 1.356, 22.329], [4.969, 2.83, 20.946], [0.896, 3.11, 14.581], [4.972, 5.359, 20.753], [4.899, 1.516, 18.164], [-0.147, 1.323, 17.982], [8.332, 8.489, 18.234], [6.142, 10.289, 14.179], [3.222, 0.057, 22.7], [1.472, 2.828, 20.94], [-0.279, 2.5, 22.752], [1.269, -0.101, 18.619], [4.968, 0.108, 20.742], [3.221, 7.752, 22.757], [4.2, 6.943, 17.486], [1.471, 8.078, 20.943], [-0.394, 9.163, 18.991], [4.972, 6.606, 22.34], [3.056, 9.97, 14.602], [1.341, 3.203, 17.965], [4.968, 1.353, 22.33], [2.875, 4.436, 18.413], [8.07, 3.593, 16.861], [-0.288, 0.06, 22.7], [4.943, 10.177, 18.686], [-0.158, 3.956, 19.105], [3.418, 5.166, 16.512], [9.222, 7.473, 14.367], [1.911, 6.526, 16.145], [2.372, 1.521, 18.096], [6.717, 5.31, 22.717], [8.469, 6.608, 22.339], [3.217, 2.5, 22.759], [3.221, 3.944, 21.234], [1.468, 0.105, 20.747], [1.501, 1.334, 15.228], [3.22, 5.31, 22.709], [8.822, 1.352, 15.427], [7.58, 8.408, 12.552], [3.524, 1.2, 16.094], [7.212, 6.769, 18.42], [6.346, 2.986, 13.242], [6.707, 6.872, 14.447], [6.691, 4.177, 19.126], [5.284, 4.62, 17.173], [4.694, 9.595, 16.685], [9.068, 2.006, 16.984], [2.021, 3.757, 13.086], [8.722, 5.068, 18.332], [0.039, 6.804, 15.438]]}, "run_times": ["melt and quench of 2 cells with the learned potential PET-MAD, 64 runs (156 atoms): 1,928 to 7,287 s each on 4 vCPUs (AMD EPYC, Intel Xeon).", "r²SCAN relaxation, 128 runs (156 atoms): 80 to 894 s each on 16 vCPUs (AMD EPYC, Intel Xeon).", "HSE06 single point, 4 runs (156 atoms): 507 to 569 s each on 16 vCPUs (AMD EPYC)."]}